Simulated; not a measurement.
{"property": "energy of a planar fault", "host": "BeO", "host_structure": "wurtzite", "fault": "inversion domain boundary of the type IDB* on (1 1 -2 0)", "series": ["The inversion domain boundary of the type IDB* on (1 1 -2 0) in wurtzite crystals", "Planar faults in wurtzite BeO"], "definition": "The energy is the excess over the perfect crystal, for each unit of the fault's area. The two elements change places across the boundary, and one side is shifted by c/2, so that as built no like atoms bond.", "method": "r²SCAN, with plane waves and PAW, in a periodic cell of 176 atoms with no vacuum, and two boundaries in its 59 Å. The learned potential PET-MAD relaxed 4 shaken starts, and 4 in cells doubled in the plane. r²SCAN relaxed the ideal structure, the potential's lowest and a shake of the best, with the atoms and the cell's third vector free. No atom was added or removed. The plane waves faded out smoothly about a cutoff of 540 eV, with Gaussian smearing of 0.01 eV, and energies are taken to zero width. It was relaxed on 6×6×1 k-points, and its energy is on 11×10×1. The DFT code's search for lower electronic states ran on each final structure, and included magnetic ones. HSE06, PBEsol and LDA repeated it as single points on r²SCAN's structures, at 510, 510 and 510 eV. The structures were scaled by 1.000 for PBEsol and 0.990 for LDA, which brings the pure host to that functional's own volume. HSE06 took the coarser mesh, and its energies add r²SCAN's change from that to the finer one. TASK gave band edges alone. There is no spin–orbit coupling, and no vibration or temperature. Neighbours are listed out to 2.00 Å, or to 1.22 times the nearest one's distance if that is more.", "known_errors": "Boundaries of this sort haven't been checked against measurements. Cells half as long again moved 14 faults' energies by 1.2 mJ/m² (0.5%) on average, and at most by 9 (2.5%). A search with about three times the starts changed none of 19 boundaries drawn at random.", "fault_energy_mJ_per_m2": {"r2SCAN": 246, "HSE06": 224, "PBEsol": 255, "LDA": 286}, "agreement": "The methods agree on the sign. They span 62, or 25% of their mean size.", "band_edges": {"about": "These are one-electron levels of the repeated cell, with no exciton. Each shift is from the perfect crystal's edge, aligned by the atoms' potentials midway between faults, and a narrowing over the gap means that the bands overlap. r²SCAN looked for the edges at the crystal's valleys and along lines of the plane's zone, and the other functionals took its best k-points, which are in the cell's first two reciprocal vectors. A share is a level's within 4 Å of a fault's middle, where 27% of the atoms lie. A level that the fault binds weakly or repels depends on the faults' spacing. A shift away from the gap comes from the repetition, and a lone fault has none. Against 12 measured falls of an exciton's energy at stacking faults, HSE06's narrowing had a median error of 23% (0.03 eV). It was within 15% for six of seven faults in 4H-SiC and 78% too large for the (4,1) fault, and 31 to 52% too small in GaN, ZnO and GaAs. Other boundaries' levels weren't checked. Cells half as long again moved five narrowings by 0.02 eV (14%) on average, and more than doubled 3C-SiC's, which is polar.", "HSE06": {"perfect_gap_eV": 9.564, "narrowing_eV": 0.063, "last_filled_level": {"shift_eV": 0.058, "share_near_a_fault": 0.78, "k_in_the_plane": [0.0, 0.0]}, "first_empty_level": {"shift_eV": -0.004, "share_near_a_fault": 0.29, "k_in_the_plane": [0.0, 0.0]}}, "r2SCAN": {"perfect_gap_eV": 8.557, "narrowing_eV": 0.07, "last_filled_level": {"shift_eV": 0.064, "share_near_a_fault": 0.82, "k_in_the_plane": [0.0, 0.0]}, "first_empty_level": {"shift_eV": -0.006, "share_near_a_fault": 0.29, "k_in_the_plane": [0.0, 0.0]}}, "TASK": {"perfect_gap_eV": 9.925, "narrowing_eV": 0.057, "last_filled_level": {"shift_eV": 0.058, "share_near_a_fault": 0.81, "k_in_the_plane": [0.0, 0.0]}, "first_empty_level": {"shift_eV": 0.001, "share_near_a_fault": 0.27, "k_in_the_plane": [0.0, 0.0]}}, "agreement_on_the_narrowing": "The methods agree on the sign. They span 0.013, or 21% of their mean size."}, "at_the_fault_r2SCAN": {"energy_for_each_cell_of_the_plane_meV": 312.4, "area_of_that_cell_ang2": 20.37, "on_the_coarser_mesh_mJ_per_m2": 246, "expansion_along_the_normal_ang": 0.025, "nearest_inequivalent_atoms": [{"element": "Be", "height_ang": -4.72, "neighbours_ang": "3 O at 1.643, 1 O at 1.651", "bader_charge_e": 1.76}, {"element": "O", "height_ang": -4.72, "neighbours_ang": "3 Be at 1.643, 1 Be at 1.651", "bader_charge_e": -1.76}, {"element": "Be", "height_ang": -3.38, "neighbours_ang": "2 O at 1.643, 2 O at 1.650", "bader_charge_e": 1.76}, {"element": "O", "height_ang": -3.38, "neighbours_ang": "2 Be at 1.643, 2 Be at 1.650", "bader_charge_e": -1.76}, {"element": "Be", "height_ang": -2.03, "neighbours_ang": "1 O at 1.629, 1 O at 1.640, 2 O at 1.647", "bader_charge_e": 1.76}, {"element": "O", "height_ang": -2.03, "neighbours_ang": "1 Be at 1.631, 1 Be at 1.640, 2 Be at 1.647", "bader_charge_e": -1.76}, {"element": "Be", "height_ang": -0.71, "neighbours_ang": "1 O at 1.609, 1 O at 1.631, 1 O at 1.641, 1 O at 1.658", "bader_charge_e": 1.76}, {"element": "O", "height_ang": -0.71, "neighbours_ang": "1 Be at 1.609, 1 Be at 1.629, 1 Be at 1.641, 1 Be at 1.658", "bader_charge_e": -1.76}]}, "starts_on_the_coarser_mesh_r2SCAN": [{"start": "the ideal structure", "atoms": 176, "energy_mJ_per_m2": 246, "sideways_move_from_the_ideal_ang": 0.16, "ended": "as the one given"}, {"start": "the potential's lowest", "atoms": 176, "energy_mJ_per_m2": 246, "sideways_move_from_the_ideal_ang": 0.16}, {"start": "a shake of the best", "atoms": 176, "energy_mJ_per_m2": 246, "sideways_move_from_the_ideal_ang": 0.16}], "perfect_crystal_r2SCAN": {"space_group": "P6_3mc (186)", "unstrained_cell_to_which_the_indices_refer": {"a_ang": 2.691, "b_ang": 2.691, "c_ang": 4.371, "alpha": 90.0, "beta": 90.0, "gamma": 120.0}, "bulk_modulus_at_fixed_shape_and_sites_GPa": 225, "unstrained_gap_eV": 8.56, "atoms": [{"element": "Be", "neighbours_ang": "3 O at 1.643, 1 O at 1.651", "bader_charge_e": 1.76}, {"element": "O", "neighbours_ang": "3 Be at 1.643, 1 Be at 1.651", "bader_charge_e": -1.76}]}, "structure_r2SCAN": {"space_group": "Pbca (61)", "cell_ang": [[4.371, 0.0, 0.0], [0.0, 4.661, 0.0], [0.0, 0.0, 59.249]], "atoms_ang": ["Be -0.081 0.777 0.648", "Be 2.105 3.884 0.648", "O 2.639 0.777 0.648", "O 0.454 3.884 0.648", "Be -0.081 3.107 1.993", "Be 2.105 1.554 1.993", "O 2.639 3.107 1.993", "O 0.454 1.554 1.993", "Be -0.081 0.777 3.339", "Be 2.105 3.884 3.339", "O 2.639 0.777 3.339", "O 0.454 3.884 3.339", "Be -0.081 3.107 4.684", "Be 2.104 1.553 4.684", "O 2.639 3.107 4.684", "O 0.454 1.554 4.684", "Be -0.081 0.777 6.029", "Be 2.104 3.884 6.029", "O 2.639 0.777 6.029", "O 0.454 3.884 6.029", "Be -0.081 3.107 7.375", "Be 2.104 1.553 7.375", "O 2.639 3.107 7.375", "O 0.454 1.554 7.375", "Be -0.081 0.777 8.720", "Be 2.104 3.884 8.720", "O 2.639 0.777 8.720", "O 0.454 3.884 8.720", "Be -0.081 3.108 10.066", "Be 2.105 1.553 10.066", "O 2.639 3.107 10.066", "O 0.454 1.554 10.066", "Be -0.081 0.777 11.410", "Be 2.104 3.884 11.410", "O 2.639 0.777 11.411", "O 0.453 3.884 11.411", "Be -0.083 3.105 12.762", "Be 2.102 1.555 12.762", "O 2.642 3.104 12.759", "O 0.457 1.557 12.759", "Be -0.076 0.756 14.076", "Be 2.110 3.904 14.076", "O 2.637 0.764 14.081", "O 0.452 3.897 14.081", "O 2.271 3.094 15.494", "O 0.086 1.567 15.494", "Be 0.613 3.087 15.499", "Be 2.799 1.574 15.499", "O 2.266 0.773 16.816", "O 0.081 3.887 16.816", "Be 0.621 0.775 16.813", "Be 2.806 3.886 16.813", "O 2.269 3.107 18.164", "O 0.084 1.554 18.164", "Be 0.619 3.107 18.165", "Be 2.804 1.554 18.165", "O 2.269 0.777 19.509", "O 0.084 3.884 19.509", "Be 0.618 0.777 19.508", "Be 2.804 3.883 19.508", "O 2.269 3.107 20.854", "O 0.084 1.554 20.854", "Be 0.619 3.107 20.854", "Be 2.804 1.553 20.854", "O 2.269 0.777 22.200", "O 0.084 3.884 22.200", "Be 0.619 0.777 22.200", "Be 2.804 3.884 22.200", "O 2.269 3.107 23.545", "O 0.084 1.554 23.545", "Be 0.618 3.107 23.545", "Be 2.804 1.554 23.545", "O 2.269 0.777 24.891", "O 0.084 3.884 24.891", "Be 0.618 0.777 24.890", "Be 2.804 3.884 24.890", "O 2.269 3.107 26.236", "O 0.084 1.554 26.236", "Be 0.618 3.107 26.236", "Be 2.804 1.554 26.236", "O 2.269 0.777 27.581", "O 0.084 3.884 27.581", "Be 0.618 0.777 27.581", "Be 2.804 3.884 27.581", "O 2.269 3.107 28.927", "O 0.084 1.554 28.927", "Be 0.618 3.107 28.927", "Be 2.804 1.554 28.927", "O 2.269 0.777 30.272", "O 0.084 3.884 30.272", "Be 0.618 0.777 30.272", "Be 2.804 3.884 30.272", "O 2.269 3.107 31.618", "O 0.084 1.554 31.618", "Be 0.618 3.107 31.618", "Be 2.804 1.554 31.618", "O 2.269 0.777 32.963", "O 0.084 3.884 32.963", "Be 0.618 0.777 32.963", "Be 2.804 3.884 32.963", "O 2.269 3.107 34.308", "O 0.084 1.554 34.308", "Be 0.618 3.107 34.309", "Be 2.804 1.553 34.309", "O 2.269 0.777 35.654", "O 0.084 3.884 35.654", "Be 0.618 0.777 35.654", "Be 2.804 3.884 35.654", "O 2.269 3.107 36.999", "O 0.084 1.554 36.999", "Be 0.619 3.107 36.999", "Be 2.804 1.553 36.999", "O 2.269 0.777 38.345", "O 0.084 3.884 38.345", "Be 0.619 0.777 38.345", "Be 2.804 3.884 38.345", "O 2.269 3.107 39.690", "O 0.084 1.554 39.690", "Be 0.618 3.108 39.691", "Be 2.804 1.553 39.691", "O 2.269 0.777 41.035", "O 0.084 3.884 41.035", "Be 0.619 0.777 41.034", "Be 2.804 3.884 41.034", "O 2.266 3.104 42.383", "O 0.081 1.557 42.383", "Be 0.621 3.105 42.386", "Be 2.806 1.555 42.386", "O 2.271 0.764 43.705", "O 0.086 3.897 43.705", "Be 0.613 0.756 43.700", "Be 2.799 3.904 43.700", "Be -0.076 3.087 45.123", "Be 2.110 1.574 45.123", "O 2.637 3.094 45.118", "O 0.452 1.567 45.118", "Be -0.083 0.775 46.437", "Be 2.102 3.886 46.437", "O 2.642 0.773 46.440", "O 0.457 3.887 46.440", "Be -0.081 3.107 47.789", "Be 2.104 1.554 47.789", "O 2.639 3.107 47.788", "O 0.453 1.554 47.788", "Be -0.081 0.777 49.133", "Be 2.105 3.883 49.133", "O 2.639 0.777 49.133", "O 0.454 3.884 49.133", "Be -0.081 3.107 50.479", "Be 2.104 1.553 50.479", "O 2.639 3.107 50.479", "O 0.454 1.554 50.479", "Be -0.081 0.777 51.824", "Be 2.104 3.884 51.824", "O 2.639 0.777 51.824", "O 0.454 3.884 51.824", "Be -0.081 3.107 53.170", "Be 2.104 1.554 53.170", "O 2.639 3.107 53.170", "O 0.454 1.554 53.170", "Be -0.081 0.777 54.515", "Be 2.104 3.884 54.515", "O 2.639 0.777 54.515", "O 0.454 3.884 54.515", "Be -0.081 3.107 55.860", "Be 2.105 1.554 55.860", "O 2.639 3.107 55.860", "O 0.454 1.554 55.860", "Be -0.081 0.777 57.206", "Be 2.105 3.884 57.206", "O 2.639 0.777 57.206", "O 0.454 3.884 57.206", "Be -0.081 3.107 58.551", "Be 2.105 1.554 58.551", "O 2.639 3.107 58.551", "O 0.454 1.554 58.551"]}, "run_times": ["r²SCAN relaxation of the perfect crystal, in the DFT code (4 atoms): 10 s on 8 vCPUs (AMD EPYC).", "a search of a boundary's structures on the learned potential PET-MAD (176 atoms): 270 s on 16 vCPUs (AMD EPYC).", "r²SCAN relaxation of a fault, with single points of it and of the perfect crystal, in the DFT code (176 atoms): 6,333 s on 16 vCPUs (Intel Xeon).", "HSE06 single points on r²SCAN's structures, in the DFT code (176 atoms): 53 s on one H100.", "PBEsol search for the perfect crystal's volume, in the DFT code (4 atoms): 4 s on 8 vCPUs (AMD EPYC).", "PBEsol single points on r²SCAN's structures, in the DFT code, 2 runs (176 atoms): 260 to 272 s each on 16 vCPUs (AMD EPYC, Intel Xeon).", "LDA search for the perfect crystal's volume, in the DFT code (4 atoms): 4 s on 8 vCPUs (AMD EPYC).", "LDA single points on r²SCAN's structures, in the DFT code (176 atoms): 12 s on one H100.", "LDA single points on r²SCAN's structures, in the DFT code (176 atoms): 256 s on 16 vCPUs (Intel Xeon).", "TASK single points on r²SCAN's structures, in the DFT code (176 atoms): 13 s on one H100.", "TASK single points on r²SCAN's structures, in the DFT code (176 atoms): 413 s on 16 vCPUs (AMD EPYC 9755)."]}